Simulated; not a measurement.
{"formula": "Sr4InN", "space_group": "Cmcm", "property": "Bader charges", "method": {"name": "r²SCAN+rVV10, with Bader's analysis of the density", "program": "our DFT code", "known_error": "In our tests on over 100 crystals, our DFT code's and VASP's mean charges of an element differed by 0.01 e in the median, and by about 0.3 e at most, in perchlorates, where our DFT code's match a calculation with all the electrons."}, "notes": ["Sites are numbered by element in the order of the structure's list, and are given only where an element's atoms differ by 0.05 e or more.", "A Bader charge is not an oxidation state: in a salt it's usually smaller, and in an alloy it also counts how the atoms share the space.", "Our own script averages the atoms' charges, and gives any maximum of the density on a bond between two like atoms of a non-metal or metalloid to those atoms.", "Electrons between the atoms, as in an electride, count as an atom's unless the density has a maximum there.", "The remaining notes are on the crystal's structure and ground state.", "r²SCAN+rVV10 can give a metal moments that are too large, or that the real one lacks, and can choose the wrong order."], "structure": {"cell": {"a": 5.331, "b": 19.618, "c": 7.498}, "sites": [["Sr", "4a", 0, 0, 0], ["Sr", "4c", 0, 0.416, 0.25], ["Sr", "8f", 0, 0.1789, 0.5069], ["In", "4c", 0, 0.6086, 0.25], ["N", "4c", 0, 0.9054, 0.25]], "relaxed_in": "r²SCAN+rVV10", "starting_structure": "a calculated one from the Alexandria database"}, "values": {"mean_charges_e": {"Sr": 1.18, "In": -2.68, "N": -2.05}, "charges_of_unlike_sites_e": {"Sr1": 1.28, "Sr2": 1.21, "Sr3": 1.12}, "mean_basin_volumes_Å3": {"Sr": 25.2, "In": 73.5, "N": 21.9}}, "ground_state": {"method": "r²SCAN+rVV10", "program": "our DFT code", "energy_above_hull_meV_per_atom": 24, "magnetic_order": "ferromagnetic", "kind_of_order_is_decided_in_this_method": false}, "run_times": {"this_property": ["Our DFT code, r²SCAN+rVV10 single point with Bader charges (12 atoms, 240 k-points, spin-polarised): 89 s on 16 vCPUs (AMD EPYC)."]}}